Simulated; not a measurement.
{"formula": "ZnMnP2O7", "space_group": "P-1", "property": "band gap and magnetic moments under pressure", "method": {"name": "r²SCAN+U (U = 1.7 eV on Mn), from cells of slightly less and more volume with the shape and atoms relaxed, at 0 K", "program": "dft", "known_error": "In our tests of r²SCAN on nine mostly stiff crystals without moments, the gap's dE/d ln V was on average 1.0 eV from the measured one and its dE/dP 7 meV per GPa, though a soft crystal's error per GPa can be many times that, and those tests say nothing of a magnet's slopes."}, "notes": ["The remaining notes are on the crystal's structure and ground state.", "In our tests on oxides of divalent Mn or Ni, the gap in r²SCAN with a U was mostly too narrow, by up to 1.8 eV.", "r²SCAN+U can choose the wrong magnetic order, or give one to a crystal that really has none."], "caution": "The crystal's structure or ground state is in some doubt; see the notes after the results.", "structure": {"cell": {"a": 5.353, "b": 6.5, "c": 7.444, "alpha": 80.39, "beta": 84.83, "gamma": 72.67}, "sites": [["Zn", "2i", 0.1801, 0.3478, 0.3523], ["Mn", "2i", 0.2011, 0.8436, 0.8408], ["P", "2i", 0.2819, 0.8104, 0.3938], ["P", "2i", 0.2869, 0.315, 0.9135], ["O", "2i", 0.1151, 0.6521, 0.4233], ["O", "2i", 0.1208, 0.0457, 0.3369], ["O", "2i", 0.1317, 0.5404, 0.8268], ["O", "2i", 0.1367, 0.1478, 0.9277], ["O", "2i", 0.4018, 0.3149, 0.0941], ["O", "2i", 0.4602, 0.7553, 0.216], ["O", "2i", 0.4491, 0.7851, 0.5549]], "relaxed_in": "r²SCAN+U (U = 1.7 eV on Mn)", "starting_structure": "a calculated one from the Materials Project"}, "values": {"gap_slope_with_pressure_meV_per_GPa": 26.4, "gap_slope_with_log_volume_eV": -3.35, "least_direct_gap_slope_with_log_volume_eV": -3.31, "log_moment_slope_with_log_volume": 0.01, "hydrostatic_bulk_modulus_GPa": 127}, "ground_state": {"method": "r²SCAN+U", "program": "dft", "energy_above_hull_meV_per_atom": 8, "band_gap_eV": 3.91, "magnetic_order": "antiferromagnetic"}, "notes_on_the_results": {"notes": ["With 2% less and more volume (steps of 0.02 in ln V), and the shape and atoms relaxed, in the same magnetic order, the pressure changes by +2.65 and −2.41 GPa, which is a bulk modulus of 127 GPa. Each 1% of volume changes a by 0.36%, b by 0.24% and c by 0.45%, and the angles too.", "The r²SCAN+U gap changes by +65 meV when squeezed and by −69 meV when stretched, so dE/d ln V is −3.35 eV and dE/dP is 26.4 meV per GPa.", "The least direct gap changes by +65 meV when squeezed and by −67 meV when stretched, so its dE/d ln V is −3.31 eV and its dE/dP is 26.2 meV per GPa.", "The integral of the spin density's size, which is 0.45 μB per atom, changes by −0.03% when squeezed and by +0.03% when stretched, so d ln m/d ln V is 0.01.", "The remaining notes are on the crystal's structure and ground state.", "The crystal lies 8 meV per atom above another structure of this formula, one from the Materials Project in space group P2_1/c."]}, "run_times": {"this_property": ["r²SCAN+U relaxation in a fixed cell, 11 runs (44 atoms, 90 k-points, spin-polarised): from 2.0 min (4 steps) to 4.2 min (7 steps) on 16 vCPUs (AMD EPYC), summing to 30 min.", "r²SCAN+U single point with band energies, 3 runs (44 atoms, 90 k-points, bands at 53 k-points, spin-polarised): 57 to 72 s each on 16 vCPUs (AMD EPYC), summing to 3.2 min.", "Together these used 8.9 vCPU-hours."]}}